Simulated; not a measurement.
{"material": "amorphous SiO₂/largely crystalline HfO₂ with an oxide layer of 75% Ca and 25% Ra", "family": "dipole layers between amorphous silica and largely crystalline hafnia", "design": {"dopant": "Ca", "codopant": "Ra", "share": 25}, "added_cations_1e14_per_cm2": {"Ca": 5.44, "Ra": 1.81}, "method": "Learned potentials made this structure. NEP89 quenched the two films, and PET-MAD relaxed them, and then, with every mass set to 25 u, melted the middle of the stack at 5000 K, held it at 3200 K for 4.5 ps, cooled it to 1400 K in 9 ps and then to 100 K, and relaxed it. r²SCAN at 500 eV (PAW, Γ point, dipole correction) then relaxed it for up to 12 steps, towards 0.12 eV/Å. Atoms tagged 0 stayed where the potentials put them, and those tagged 2 moved as one body. The undoped stacks' and crystalline oxides' values were calculated beforehand in the DFT code, with the same PAW files. A threshold shift is the vacuum step of a blank, which is the same stack with a layer of HfO₂, less this stack's.", "check_against_measurements": "This method missed its check: for six elements, differences between mean shifts were 0.32 V off, where 0.25 was allowed and predicting no change gives 0.44. That supports a large change's direction, and not its size. The other quantities are unchecked. No measured shift was compared for Ca. No measured shift was compared for Ra.", "limits": "There is no silicon channel, gate metal or fixed charge, and the layer was put at the interface by hand. The potentials have no explicit long-range electrostatics. PET-MAD's energies favour large dipoles more than r²SCAN's do, so it probably exaggerates differences between layers. The slab's free faces can set its gap. The melt's height is fixed by an assumed volume for each oxide, which the added thickness mostly repeats.", "note": "This is one small glass. Its step scatters from glass to glass by 0.6 to 1.2 V, depending on the layer, so only the mean of many is a prediction. A state's shares are as the DFT code divides it among the atoms, and another division would give other shares.", "zero_of_the_shifts": "The blank only adds HfO₂ to HfO₂, which should shift nothing, yet its vacuum step lies 0.26 ± 0.05 V from that of the stack with no layer, for an unknown cause. So the zero of these shifts is unsure by about that much, and those from the blank were mostly more negative than the measured ones.", "threshold_shift_of_all_cells_V": {"mean": -1.107, "standard_error": 0.083, "cells": 127, "mean_from_the_stack_with_no_layer": -0.846}, "r2SCAN": {"vacuum_step_hafnia_less_silica_eV": 0.871, "slab_gap_eV": 3.195, "highest_filled_state_shares": {"O": 0.95, "Si": 0.0, "Hf": 0.05, "Ca": 0.0, "Ra": 0.0}, "lowest_empty_state_shares": {"O": 0.68, "Si": 0.24, "Hf": 0.01, "Ca": 0.06, "Ra": 0.0}, "threshold_shift_V": -2.732, "largest_force_left_eV_per_angstrom": 0.107, "dopants": {"Ca": {"effective_coordination_number": 5.0, "oxygen_bond_angstrom": 2.354, "share_of_its_oxygens_on_Si": 0.73, "share_of_its_oxygens_on_Hf": 0.46}, "Ra": {"effective_coordination_number": 4.56, "oxygen_bond_angstrom": 2.75, "share_of_its_oxygens_on_Si": 0.22, "share_of_its_oxygens_on_Hf": 0.78}}, "Si_O_Si_bridges": 41, "oxygens_on_one_Si": 14, "O_O_bonds": 0}, "structure_from_the_learned_potentials": {"cell_angstrom": [10.5, 10.5, 29.0], "elements": "O O O O Si O Si O O O O O Si O O Si Si Si O Si Si O O O Si O Si O O Si O O O Si O O O O O Si Si O O Si O O O O O Si Si O O O O O O Si Si O Si O O O Si Si O O Si O O Si O Hf Hf O O O O O O O O O O O O Hf O O Hf Hf O O O Hf Hf O O Hf O Hf Hf O Hf Hf Hf Hf O O Hf O Hf O O O O O O O O O O Hf O O O O Hf Hf Hf Hf O O O O Hf O Hf O O Hf O O O O Ca O Ca Ca O Ca Ra Ca Ca O O O Ra O", "tags": "0100111100100001010001101111000100100000111011001000101111110001101011012121122222111221122212221112111211211122221211112111212221121222222121111111111111111111", "positions_angstrom": [[7.958, 3.794, 7.637], [6.068, 8.719, 10.118], [5.118, 6.359, 5.337], [9.864, 5.05, 6.086], [2.964, 9.507, 9.587], [0.771, 2.808, 9.772], [2.038, 7.212, 13.51], [5.076, 8.673, 12.746], [9.252, 0.925, 7.788], [0.346, 1.408, 5.655], [4.673, 3.795, 11.816], [6.62, 9.999, 7.651], [1.799, 3.466, 8.599], [5.679, 4.941, 7.426], [5.818, 0.955, 5.478], [9.989, 6.553, 12.027], [1.825, 1.175, 6.333], [5.002, 8.156, 11.241], [1.164, 7.209, 6.544], [4.845, 2.131, 6.028], [5.746, 4.946, 5.793], [6.176, 3.454, 9.674], [6.824, 2.264, 11.84], [1.703, 10.051, 6.338], [1.023, 1.368, 10.593], [6.973, 10.372, 12.641], [7.292, 6.32, 11.278], [7.262, 4.735, 11.633], [5.318, 7.782, 7.666], [0.31, 5.913, 7.118], [3.46, 8.271, 5.992], [2.406, 6.421, 14.87], [8.858, 8.914, 8.817], [5.643, 9.071, 8.6], [3.492, 8.383, 10.646], [2.117, 8.838, 8.417], [7.311, 4.863, 5.328], [4.976, 3.59, 5.276], [1.847, 2.175, 7.621], [2.095, 8.552, 6.818], [9.209, 7.427, 9.354], [0.315, 7.23, 13.271], [7.877, 0.535, 10.166], [9.296, 1.217, 6.159], [4.532, 3.619, 15.489], [3.11, 3.693, 9.46], [4.357, 10.012, 8.918], [9.771, 6.56, 8.143], [7.833, 6.651, 9.801], [6.4, 3.652, 8.11], [5.002, 7.804, 6.066], [8.697, 2.614, 5.582], [10.237, 7.379, 10.622], [8.28, 0.032, 5.609], [10.385, 0.301, 10.106], [9.133, 1.398, 12.523], [10.38, 5.012, 11.976], [9.08, 0.04, 9.165], [7.82, 0.953, 11.769], [2.74, 6.337, 12.362], [6.719, 10.214, 6.013], [3.318, 1.574, 5.755], [5.481, 2.404, 7.538], [1.528, 1.854, 12.034], [3.54, 2.79, 16.49], [8.514, 4.124, 6.14], [2.344, 0.424, 10.068], [6.064, 8.851, 5.389], [6.151, 3.601, 11.291], [5.688, 6.653, 11.436], [1.253, 4.799, 7.85], [5.374, 10.285, 13.074], [6.33, 2.411, 21.9], [8.668, 9.682, 19.52], [7.795, 2.409, 23.292], [9.968, 9.479, 18.006], [10.219, 4.197, 20.069], [1.077, 5.912, 21.903], [1.077, 9.416, 21.9], [1.08, 2.414, 21.91], [9.053, 9.424, 21.702], [3.841, 7.665, 23.659], [7.695, 1.135, 19.266], [5.176, 6.142, 15.331], [2.09, 9.398, 17.765], [6.647, 4.157, 23.722], [3.804, 9.426, 21.703], [1.073, 0.606, 17.348], [4.911, 7.448, 20.04], [3.839, 4.163, 23.669], [5.217, 7.66, 22.193], [7.799, 5.908, 23.291], [8.087, 7.672, 19.364], [1.402, 7.664, 23.712], [9.055, 2.412, 21.71], [5.211, 0.662, 22.192], [6.492, 4.698, 16.125], [6.804, 2.937, 17.138], [2.533, 4.275, 19.616], [10.461, 0.664, 22.194], [5.04, 1.125, 19.948], [8.538, 7.832, 17.044], [0.936, 7.844, 18.309], [6.652, 7.659, 23.718], [4.01, 5.738, 19.53], [6.248, 2.638, 19.004], [7.8, 9.413, 23.289], [3.312, 2.464, 19.741], [10.094, 0.606, 20.117], [0.189, 7.708, 16.329], [2.549, 5.912, 23.289], [6.326, 9.411, 21.903], [2.548, 2.413, 23.297], [9.087, 4.163, 23.666], [2.433, 3.995, 16.677], [1.395, 0.661, 23.721], [0.44, 0.151, 15.392], [5.09, 4.008, 20.092], [9.998, 6.191, 18.125], [8.586, 8.744, 15.196], [9.086, 0.661, 23.667], [0.136, 7.762, 20.102], [7.787, 3.955, 19.443], [8.762, 5.784, 19.626], [6.644, 0.662, 23.718], [2.688, 1.457, 16.107], [3.837, 0.664, 23.665], [1.399, 4.165, 23.724], [10.464, 7.664, 22.19], [9.322, 2.387, 19.551], [0.02, 8.849, 14.803], [10.463, 4.161, 22.198], [7.386, 9.404, 17.677], [9.054, 5.914, 21.706], [9.091, 7.665, 23.659], [3.807, 5.909, 21.706], [2.548, 9.416, 23.287], [3.804, 2.416, 21.711], [5.211, 4.158, 22.197], [1.995, 1.346, 18.955], [6.328, 5.907, 21.907], [3.528, 5.693, 16.369], [2.588, 6.574, 18.069], [10.232, 2.21, 17.77], [4.327, 2.478, 17.904], [8.386, 6.862, 12.344], [0.856, 4.37, 18.121], [2.031, 8.82, 13.803], [2.638, 0.574, 13.883], [2.066, 4.235, 11.494], [7.604, 6.137, 16.941], [4.26, 1.793, 10.204], [4.74, 9.406, 18.426], [4.693, 5.522, 13.318], [8.895, 3.586, 13.013], [4.935, 5.343, 17.799], [5.128, 0.108, 14.613], [7.462, 4.112, 14.564], [7.513, 0.795, 15.677], [4.374, 0.601, 12.114]]}, "structure_after_r2SCAN": {"cell_angstrom": [10.5, 10.5, 29.0], "elements": "O O O O Si O Si O O O O O Si O O Si Si Si O Si Si O O O Si O Si O O Si O O O Si O O O O O Si Si O O Si O O O O O Si Si O O O O O O Si Si O Si O O O Si Si O O Si O O Si O Hf Hf O O O O O O O O O O O O Hf O O Hf Hf O O O Hf Hf O O Hf O Hf Hf O Hf Hf Hf Hf O O Hf O Hf O O O O O O O O O O Hf O O O O Hf Hf Hf Hf O O O O Hf O Hf O O Hf O O O O Ca O Ca Ca O Ca Ra Ca Ca O O O Ra O", "tags": "0100111100100001010001101111000100100000111011001000101111110001101011012121122222111221122212221112111211211122221211112111212221121222222121111111111111111111", "positions_angstrom": [[7.958, 3.794, 7.637], [6.08, 8.707, 10.107], [5.118, 6.359, 5.337], [9.864, 5.05, 6.086], [2.971, 9.506, 9.598], [0.753, 2.813, 9.74], [2.119, 7.33, 13.436], [5.125, 8.684, 12.743], [9.252, 0.925, 7.788], [0.346, 1.408, 5.655], [4.684, 3.828, 11.807], [6.62, 9.999, 7.651], [1.799, 3.466, 8.599], [5.679, 4.941, 7.426], [5.818, 0.955, 5.478], [10.049, 6.622, 12.043], [1.825, 1.175, 6.333], [5.025, 8.147, 11.251], [1.164, 7.209, 6.544], [4.845, 2.131, 6.028], [5.746, 4.946, 5.793], [6.166, 3.495, 9.665], [6.776, 2.251, 11.777], [1.703, 10.051, 6.338], [1.036, 1.388, 10.58], [7.016, 10.385, 12.62], [7.328, 6.327, 11.308], [7.318, 4.73, 11.597], [5.318, 7.782, 7.666], [0.31, 5.913, 7.118], [3.46, 8.271, 5.992], [2.606, 6.62, 14.799], [8.858, 8.914, 8.817], [5.643, 9.071, 8.6], [3.519, 8.375, 10.632], [2.117, 8.838, 8.417], [7.311, 4.863, 5.328], [4.976, 3.59, 5.276], [1.847, 2.175, 7.621], [2.095, 8.552, 6.818], [9.222, 7.433, 9.364], [0.382, 7.312, 13.264], [7.884, 0.551, 10.144], [9.296, 1.217, 6.159], [4.673, 3.886, 15.354], [3.114, 3.696, 9.446], [4.357, 10.012, 8.918], [9.771, 6.56, 8.143], [7.859, 6.657, 9.823], [6.4, 3.652, 8.11], [5.002, 7.804, 6.066], [8.697, 2.614, 5.582], [10.26, 7.434, 10.618], [8.28, 0.032, 5.609], [10.4, 0.307, 10.098], [9.138, 1.476, 12.459], [10.452, 5.084, 11.952], [9.088, 0.039, 9.171], [7.818, 0.985, 11.747], [2.766, 6.382, 12.304], [6.719, 10.214, 6.013], [3.318, 1.574, 5.755], [5.481, 2.404, 7.538], [1.58, 1.917, 11.987], [3.724, 3.09, 16.43], [8.514, 4.124, 6.14], [2.345, 0.431, 10.044], [6.064, 8.851, 5.389], [6.165, 3.633, 11.288], [5.727, 6.653, 11.459], [1.253, 4.799, 7.85], [5.413, 10.297, 13.039], [6.595, 2.7, 21.848], [8.84, 10.004, 19.462], [8.06, 2.697, 23.24], [10.178, 9.707, 17.998], [10.479, 4.48, 20.011], [1.342, 6.2, 21.851], [1.343, 9.704, 21.848], [1.345, 2.703, 21.858], [9.318, 9.713, 21.65], [4.106, 7.954, 23.607], [7.93, 1.459, 19.206], [5.375, 6.386, 15.235], [2.288, 9.709, 17.732], [6.912, 4.445, 23.67], [4.069, 9.714, 21.651], [1.281, 0.89, 17.316], [5.208, 7.71, 19.999], [4.105, 4.452, 23.617], [5.482, 7.948, 22.141], [8.065, 6.197, 23.239], [8.367, 7.95, 19.299], [1.668, 7.953, 23.66], [9.321, 2.701, 21.658], [5.476, 0.95, 22.14], [6.707, 4.98, 16.042], [7.01, 3.231, 17.053], [2.792, 4.59, 19.548], [10.726, 0.953, 22.142], [5.294, 1.472, 19.898], [8.744, 8.13, 17.021], [1.162, 8.125, 18.243], [6.918, 7.948, 23.666], [4.287, 6.04, 19.48], [6.501, 2.958, 18.931], [8.065, 9.702, 23.237], [3.564, 2.78, 19.688], [10.322, 0.888, 20.042], [0.415, 8.009, 16.242], [2.815, 6.2, 23.237], [6.592, 9.699, 21.851], [2.813, 2.701, 23.245], [9.352, 4.452, 23.614], [2.651, 4.318, 16.637], [1.661, 0.95, 23.669], [0.706, 0.362, 15.323], [5.348, 4.311, 20.032], [10.234, 6.477, 18.03], [8.764, 9.054, 15.164], [9.352, 0.949, 23.615], [0.456, 7.929, 20.052], [8.05, 4.271, 19.359], [9.059, 6.083, 19.597], [6.909, 0.95, 23.666], [2.838, 1.781, 16.046], [4.103, 0.953, 23.613], [1.664, 4.454, 23.672], [10.73, 7.953, 22.138], [9.568, 2.672, 19.508], [0.17, 9.096, 14.718], [10.729, 4.45, 22.146], [7.594, 9.701, 17.668], [9.319, 6.203, 21.654], [9.357, 7.954, 23.607], [4.072, 6.198, 21.654], [2.814, 9.705, 23.235], [4.07, 2.705, 21.659], [5.477, 4.446, 22.145], [2.23, 1.686, 18.878], [6.594, 6.196, 21.855], [3.753, 6.008, 16.352], [2.89, 6.931, 18.02], [10.447, 2.497, 17.704], [4.538, 2.777, 17.822], [8.436, 6.873, 12.355], [1.079, 4.644, 18.074], [2.115, 8.953, 13.616], [2.78, 0.694, 13.956], [2.118, 4.29, 11.493], [7.858, 6.419, 16.76], [4.274, 1.807, 10.239], [4.856, 9.754, 18.53], [4.685, 5.493, 13.401], [9.003, 3.66, 12.994], [5.186, 5.573, 17.714], [5.126, 0.221, 14.539], [7.551, 4.273, 14.441], [7.601, 1.029, 15.597], [4.423, 0.559, 12.024]]}, "run_times": ["melt and quench of 2 cells with the learned potential PET-MAD, 64 runs (160 atoms): 3,443 to 6,582 s each on 4 vCPUs (AMD EPYC, Intel Xeon).", "r²SCAN relaxation, 127 runs (160 atoms): 231 to 2,718 s each on 16 vCPUs (AMD EPYC, Intel Xeon).", "HSE06 single point, 4 runs (160 atoms): 812 to 946 s each on 16 vCPUs (Intel Xeon)."]}